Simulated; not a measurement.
{"formula": "V2PdPt3", "space_group": "Cmmm", "property": "orbital make-up of the electronic states", "method": {"name": "r²SCAN, with Löwdin's projections of the states", "program": "our DFT code", "known_error": "In our tests on 61 crystals, our DFT code and VASP agreed within 0.05 eV on a centre and 1 point on a share nine times in ten, but another choice of orbitals often changes a share by 10 to 60% of itself, and typically moves a centre by 0.1 eV, or by 0.3 for an early metal's d and 0.7 for a metal's p."}, "notes": ["Our DFT code projects the states on free atoms' orbitals, made orthogonal by Löwdin's method, and our own script averages over energy, so counts and shares are approximate.", "A shell's centre is the mean energy of the middle 80% of its filled states, over all its element's atoms, and its marks are the means around their 10% and 90% points. Its count includes its share of the bonds, so a formally empty shell has one too.", "Energies are from the Fermi level, and states are counted down to −12 eV, or −17 for V 3d. A shell may have gaps between its marks, so its centre is a mean and needn't be a level. Weight in a distant band can pull a mark far out, and the centre too.", "Densities of states are of both spins, and are converged to about 5%, except beside narrow peaks and in dips. Those at the Fermi level are averaged over about 0.1 eV, so beside a steep edge they take in its tail.", "The rest of the states lies in shells that aren't named, such as most elements' outer s, or in no orbital, as between the atoms. Most metals' empty p shells aren't projected on, so their neighbours' counts and shares take in part of that weight.", "These states are calculated without spin–orbit coupling, which would split Pt 5d.", "The remaining notes are on the crystal's structure and ground state.", "r²SCAN can give a metal moments that are too large, or that the real one lacks, and can choose the wrong order.", "r²SCAN's large moments on V made several metals' volumes over 5% too large in our tests."], "values": {"filled_shells": {"V 3d": {"electrons_per_atom": 3.8, "centre_eV": -2.14, "lower_mark_eV": -5.5, "upper_mark_eV": -0.3}, "Pd 4d": {"electrons_per_atom": 9.2, "centre_eV": -3.53, "lower_mark_eV": -5.9, "upper_mark_eV": -1.4}, "Pt 5d": {"electrons_per_atom": 8.9, "centre_eV": -4.02, "lower_mark_eV": -6.1, "upper_mark_eV": -1.6}}, "states_at_the_fermi_level_per_eV_per_atom": 0.9, "mean_states_per_eV_per_atom_in_ranges_from_the_fermi_level": {"−1.5 to 0 eV": 0.78, "−0.3 to 0 eV": 0.75, "0 to 0.3 eV": 0.97, "0 to 1.5 eV": 0.96}, "shares_at_the_fermi_level_percent": {"V 3d": 55, "Pt 5d": 26, "Pd 4d": 10, "the rest": 10}, "states_at_the_fermi_level_per_eV_per_atom_of_its_element": {"V 3d": 1.47, "Pd 4d": 0.54, "Pt 5d": 0.46}}, "structure": {"cell": {"a": 3.907, "b": 11.633, "c": 3.862}, "sites": [["V", "4i", 0, 0.3311, 0], ["Pd", "2a", 0, 0, 0], ["Pt", "2c", 0.5, 0, 0.5], ["Pt", "4j", 0, 0.1692, 0.5]], "relaxed_in": "r²SCAN", "starting_structure": "a calculated one from the Alexandria database"}, "ground_state": {"method": "r²SCAN", "program": "our DFT code", "energy_above_hull_meV_per_atom": 41, "magnetic_order": "antiferromagnetic"}, "notes_on_the_results": {"notes": ["Within 1.5 eV of the Fermi level the density of states, per eV and atom and averaged over about 0.1 eV, is highest (1.14) at +1.15 eV. Within 1.5 eV of the Fermi level it is lowest (0.69) at −0.20 eV."]}, "run_times": {"this_property": ["Our DFT code, r²SCAN single point with density of states (12 atoms, 294 k-points, 12×12×12 k-mesh for the density of states, spin-polarised): 3.1 min on 16 vCPUs (Intel Xeon)."]}}